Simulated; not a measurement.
{"formula": "Ba2PuO5(OH)", "space_group": "P1", "property": "refractive index and optical absorption", "method": {"name": "r²SCAN by independent particles, moved to HSE06's gap, without excitons, local fields, phonons or spin–orbit coupling", "program": "dft", "known_error": "We have no test on magnets, and in our tests on 54 other crystals with direct gaps over 1.2 eV, it missed the refractive index measured below the gap by 3% on average."}, "notes": ["In a magnet one shift for all transitions is crude, and those within an ion's own shell, which colour many such crystals, are missing. With Pu, spin–orbit coupling could lower the edge by anything from almost nothing to about 1.2 eV, and no value from this spectrum is corrected for that. If p, d or f levels of Pu form a band edge, spin–orbit coupling mixes them, which can brighten a weak or forbidden transition, though not one that parity forbids, and can shrink the spread between polarisations. r²SCAN misplaces the f levels of Pu, so the transitions from or to them are unreliable.", "Spin–orbit coupling, which is left out, splits a partly filled f shell, and may change the gap and this spectrum markedly.", "The onsets share the error of HSE06's gap. We have no test on such magnets, and in our tests on four magnetic dioxides of actinides HSE06 missed the measured gap by 0.3 eV on average.", "Coordinates of k are in the reciprocal axes of the conventional cell.", "The remaining notes are on the crystal's structure and ground state.", "A partly filled 5f shell has several states in r²SCAN, and a calculation can end in one that is up to 0.1 eV per atom above the lowest, with another gap and another ranking of the magnetic orders.", "r²SCAN puts the filled 5f levels of plutonium too high and the empty ones too low, so the real gap may be much wider than r²SCAN's, as it was by 1.5 to 2 eV in our tests of three dioxides.", "With spin–orbit coupling a gap in r²SCAN is usually too narrow, so it needn't be nearer the real one than the gap without.", "r²SCAN can choose the wrong magnetic order, or give one to a crystal that really has none."], "caution": "The crystal's structure or ground state is in some doubt; see the notes after the results.", "values": {"refractive_index_at_long_wavelengths": 2.0, "electronic_permittivity": 4.02, "refractive_index_at_589_nm": 2.08, "refractive_index_at_589_nm_by_polarisation": {"at 51° from a": 2.02, "at 11° from b": 2.1, "at 18° from c": 2.11}, "birefringence_at_long_wavelengths": 0.108, "birefringence_at_589_nm": 0.091, "abbe_number": 15, "onset_of_direct_absorption_at_1_per_μm_eV": 3.23, "onset_above_band_gap_eV": 0.05, "onset_of_direct_absorption_at_10_per_μm_eV": 3.52, "direct_absorption_at_589_nm_per_μm": 0, "efficiency_of_an_ideal_solar_cell_0.5_μm_thick_by_direct_absorption_percent": 2.6}, "structure": {"cell": {"a": 5.684, "b": 5.945, "c": 6.333, "alpha": 92, "beta": 118.4, "gamma": 116.12}, "sites": [["Ba", "1a", 0, 0, 0], ["Ba", "1a", -0.0027, 0.5401, 0.4775], ["Pu", "1a", 0.4974, 0.2686, 0.7345], ["O", "1a", 0.0124, 0.5298, 0.0658], ["O", "1a", 0.0517, 0.0446, 0.4342], ["O", "1a", 0.3892, 0.4237, 0.9218], ["O", "1a", 0.4319, 0.9847, 0.8873], ["O", "1a", 0.5698, 0.5543, 0.5875], ["O", "1a", 0.6281, 0.1283, 0.5676], ["H", "1a", 0.1903, 0.5656, 0.056]], "relaxed_in": "r²SCAN", "starting_structure": "a calculated one from the Alexandria database"}, "ground_state": {"method": "r²SCAN", "program": "dft", "energy_above_hull_meV_per_atom": 25, "magnetic_order": "ferromagnetic", "kind_of_order_is_decided_in_this_method": false}, "notes_on_the_results": {"notes": ["Every transition is moved up by 1.16 eV, which makes the least direct gap 3.21 eV, as in HSE06. The band gap in HSE06 is 3.18 eV, and without a phonon or the flip of a spin nothing is absorbed between the two.", "The transition across r²SCAN's least direct gap, at the zone-boundary point k = (0.5, −0.5, 0), is weak: its Kane energy 2|p|²/m is 0.06 eV, as a mean over polarisations. That is summed over the 2 transitions within about 0.03 eV of the lowest. No transition at that point up to 3.0 eV higher has a mean Kane energy of 1 eV.", "Some polarisation reaches 1 per μm at 3.21 eV, and at 3.33 eV all of them do, a spread of 0.12 eV. The first polarisation lies at 52° from a and the last at 40° from b, 88° apart.", "Up to 10 eV, the mean ε₂, smoothed by 0.1 eV, has peaks of 2.8 at 4.2 eV, 4.3 at 6.7 eV and 4.0 at 8.5 eV.", "Sunlight (AM1.5G) offers 1.1 mA/cm² above the band gap of 3.18 eV, of which a film 500 nm thick on a mirror, with no reflection at its front, absorbs 1.0. With only the radiative loss of a perfect absorber with that gap, a film's efficiency would be 2.6%.", "The remaining notes are on the crystal's structure and ground state.", "The ground state's moments on plutonium are the spins alone, without the orbital moments that spin–orbit coupling brings. The real moments on plutonium, and their order, may be quite different, or they may vanish.", "The magnetic order is undecided, since the lowest states are too close to rank with confidence.", "The gap depends on the order: in r²SCAN and on the same k-points, another state, with opposed spins and no net moment, has a gap that is 0.09 eV wider."]}, "run_times": {"this_property": ["HSE06 single point with band energies, 2 runs (10 atoms, 60 k-points, bands at 6 k-points, spin-polarised): 7.3 to 8.0 min each on 16 vCPUs (Intel Xeon).", "PBEsol+U single point, 2 runs (10 atoms, 3×3×3 k-mesh, spin-polarised): 17 to 24 s each on 4 vCPUs (Intel Xeon).", "PBEsol+U search for the lowest filling of the orbitals (10 atoms, 3×3×3 k-mesh, spin-polarised, light settings): 16 s on 4 vCPUs (Intel Xeon).", "r²SCAN single point with independent-particle optics, 2 runs (10 atoms, 252 k-points, spin-polarised): 2.0 min (1 k-point for the optics, 38 empty bands) and 14 min (56 empty bands, k·p interpolation between the k-points) on 16 vCPUs (Intel Xeon).", "Together these used 8.4 vCPU-hours."]}}